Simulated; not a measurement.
{"formula": "YNbO4", "space_group": "C2/c", "property": "point defect", "of": {"defect": "interstitial H"}, "method": {"name": "HSE06 supercell at one k-point, with the atoms held where r²SCAN left them after a search in PBEsol, and corrected for its size", "program": "VASP 6.6.1, with our DFT code for the band gap and the permittivities, and pydefect 0.10.1 for the correction", "known_error": "Hydrogen's levels were 0.09 eV from measured ones on average in eight semiconductors, though in wide gaps it came out deep where a shallow state is also seen."}, "notes": ["Charges from +1 to −3 were calculated, in a supercell of 60 atoms whose images lie 9.8 Å apart. There, at one mean-value k-point, away from Γ, VASP relaxed 18 defect structures with PBEsol, and then, with r²SCAN, the best at each charge that the defect held. A relaxation stops, often at its first step in the second functional, once it is predicted to gain under 4 meV more in the first or 8 meV in the second, and that gain is counted. One that runs out of steps may have up to 50 meV left. The size correction (after Kumagai and Oba) uses a static permittivity of 13 to 30 by axis.", "The study in r²SCAN has these doubts. A charge more negative than −1 would be unusual for this defect, and isn't counted. Its last electrons may be trapped on the host's atoms beside it. Whether a charge more negative than −1 is stable isn't known, since that turns on an energy that this method can't give. The hybrid ran only on its structures, so a level beside a charge of −2 isn't settled here either.", "Only its likeliest places were calculated, so a lower one may have been missed. Only the nearest neighbours are listed, so longer bonds may be left out.", "In such a compound of Nb, HSE06's gap may be too wide as well as too narrow, and the levels' depths err with it.", "The remaining notes are on the crystal's structure and ground state.", "In a wide-gap oxide of Ti, V, Nb, Ta, Mo or W, the gap in r²SCAN is typically 0 to 15% below the measured edge of absorption, by our tests."], "caution": "Some of these results are doubtful; see the notes after them.", "values": {"host_band_gap_eV": 5.24, "stable_charges": [1, -1], "further_charges_may_be_stable": true, "transition_levels": [{"charges": "+1/-1", "above_valence_band_eV": 4.08, "below_conduction_band_eV": 1.16}]}, "structure": {"cell": {"a": 7.084, "b": 10.985, "c": 5.093, "beta": 131.81}, "sites": [["Y", "4e", 0, 0.1285, 0.25], ["Nb", "4e", 0, 0.6081, 0.25], ["O", "8f", 0.1604, 0.2896, 0.6617], ["O", "8f", 0.2469, 0.4675, 0.2017]], "relaxed_in": "r²SCAN", "starting_structure": "a measured one from the Crystallography Open Database"}, "ground_state": {"method": "r²SCAN", "program": "our DFT code", "energy_above_hull_meV_per_atom": 0, "magnetic_order": "none"}, "notes_on_the_results": {"notes": ["VASP then ran HSE06 on four of the defect's structures and on the perfect cell, with the atoms held. Those are the states that were stable in r²SCAN or might become so, and the hybrid hasn't tested any other charge. The valence-band top is the perfect cell's highest level, moved by r²SCAN's step from its k-point to the true top, and the gap of 5.2 eV is HSE06's by our DFT code.", "As the Fermi level rises through the gap, the defect's charge seems to go from +1 to −1, then −2. (+1/−1) lies 4.08 eV above the valence-band top and 1.16 eV below the conduction-band bottom. It takes more than one electron at once, but there the charge 0 lies 0.01 eV higher, so near that a negative U isn't shown. (−1/−2) isn't settled, and came out 4.82 eV above the valence-band top and 0.42 eV below the conduction-band bottom.", "Counting from the valence-band top, the study from r²SCAN's energies, in the same gap, has (+1/−1) at 3.99 eV; (−1/−2) at 4.90 eV. Not all of that study's levels are settled.", "At a charge of +1, it has 1 O at 1.01 Å. At a charge of −1, it has 1 Nb at 1.82 Å, 2 O at 2.10 to 2.15 Å and 1 Y at 2.19 Å. At a charge of −2, with one unpaired electron and 88% of the atoms' spin on one Nb, it has 1 Nb at 1.80 Å, 2 O at 2.12 to 2.16 Å and 1 Y at 2.20 Å."]}, "run_times": {"this_property": ["Our DFT code, r²SCAN single point (12 atoms, 75 k-points): 4 s on 4 vCPUs (Intel Xeon).", "Our DFT code, HSE06 single point with band energies (12 atoms, 45 k-points, bands at 6 k-points): 35 s on 16 vCPUs (Intel Xeon).", "Our DFT code, r²SCAN single point with band energies (12 atoms, 128 k-points, bands at 4 k-points): 9 s on 4 vCPUs (Intel Xeon).", "Our DFT code, r²SCAN DFPT Γ-point phonons, permittivity and Born charges with their ground state (12 atoms, 75 k-points): 2.4 min on 16 vCPUs (Intel Xeon).", "pydefect, finite-size charge corrections, 23 runs: 2 s each on 4 vCPUs, summing to 46 s.", "Its runs, timed or not, include those on the perfect crystal, and the semilocal search for the defect's structures."]}}